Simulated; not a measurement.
{"formula": "ThFeAsN", "space_group": "P4/nmm", "property": "orbital make-up of the electronic states", "method": {"name": "r²SCAN, with Löwdin's projections of the states", "program": "our DFT code", "known_error": "In our tests on 61 crystals, our DFT code and VASP agreed within 0.05 eV on a centre and 1 point on a share nine times in ten, but another choice of orbitals often changes a share by 10 to 60% of itself, and typically moves a centre by 0.1 eV, or by 0.3 for an early metal's d and 0.7 for a metal's p."}, "notes": ["Our DFT code projects the states on free atoms' orbitals, made orthogonal by Löwdin's method, and our own script averages over energy, so counts and shares are approximate.", "A shell's centre is the mean energy of the middle 80% of its filled states, over all its element's atoms, and its marks are the means around their 10% and 90% points. Its count includes its share of the bonds, so a formally empty shell has one too.", "What a shell has below the lowest energy that is counted, as in the 2s bands of N, O and F, is left out, so its count can be short.", "Energies are from the valence-band top, and states are counted down to −12 eV, or −17 for As 4s. A shell may have gaps between its marks, so its centre is a mean and needn't be a level. Weight in a distant band can pull a mark far out, and the centre too.", "The shares of the highest filled and the lowest empty state are means over any states that are degenerate with them. Those within 0.3 eV can differ, since a flatter band nearby can outweigh that state.", "In reality the 5f states of Th are much changed by spin–orbit coupling and by correlation, which are left out, so their figures are only a rough guide.", "The rest of the states lies in shells that aren't named, such as most elements' outer s, or in no orbital, as between the atoms. Most metals' empty p shells aren't projected on, so their neighbours' counts and shares take in part of that weight.", "The d shell of Th is wide enough to take in part of the neighbours' states, so its weight in the filled states can be too high.", "The f shell of Th is empty in the free atom, so its count is mixed in from other states, and its weight in the filled states depends much on the projection.", "r²SCAN puts the empty f levels of Th too low, so their share of the lowest empty states can be too high.", "These states are calculated without spin–orbit coupling, which would split Th 5f and Th 6d.", "The remaining notes are on the crystal's structure and ground state.", "In square sheets of Fe in tetrahedra, r²SCAN gives moments that are too large, and often a gap. Real crystals with such sheets are mostly metals, with smaller moments or, as in FeSe and LiFeAs, no magnetic order.", "r²SCAN can choose the wrong magnetic order, or give one to a crystal that really has none."], "caution": "The crystal's structure or ground state is in some doubt; see the notes after the results.", "structure": {"origin_choice": 2, "cell": {"a": 4.059, "c": 8.803}, "sites": [["Th", "2c", 0.25, 0.25, 0.3683], ["Fe", "2a", 0.75, 0.25, 0], ["As", "2c", 0.25, 0.25, 0.8445], ["N", "2b", 0.75, 0.25, 0.5]], "relaxed_in": "r²SCAN", "starting_structure": "a calculated one from the Open Quantum Materials Database"}, "values": {"filled_shells": {"Th 6d": {"electrons_per_atom": 1.9, "centre_eV": -3.47, "lower_mark_eV": -7.9, "upper_mark_eV": -2.0}, "Th 5f": {"electrons_per_atom": 0.7, "centre_eV": -2.23, "lower_mark_eV": -4.3, "upper_mark_eV": -1.1}, "Fe 3d": {"electrons_per_atom": 6.7, "centre_eV": -2.92, "lower_mark_eV": -4.7, "upper_mark_eV": -0.7}, "As 4s": {"electrons_per_atom": 1.6, "centre_eV": -11.41, "lower_mark_eV": -12.1, "upper_mark_eV": -8.0}, "As 4p": {"electrons_per_atom": 4.0, "centre_eV": -3.37, "lower_mark_eV": -5.3, "upper_mark_eV": -1.2}, "N 2p": {"electrons_per_atom": 3.8, "centre_eV": -2.73, "lower_mark_eV": -4.0, "upper_mark_eV": -1.4}}, "shares_within_0.3_eV_of_the_valence_band_top_percent": {"Fe 3d": 51, "As 4p": 26, "Th 6d": 5, "Th 5f": 5, "N 2p": 4, "As 4s": 1, "the rest": 8}, "shares_within_0.3_eV_of_the_conduction_band_bottom_percent": {"Fe 3d": 70, "Th 6d": 7, "As 4p": 5, "Th 5f": 5, "N 2p": 2, "the rest": 11}, "shares_of_the_highest_filled_state_percent": {"As 4p": 38, "Fe 3d": 36, "Th 5f": 6, "Th 6d": 5, "N 2p": 5, "As 4s": 2, "the rest": 7}, "shares_of_the_lowest_empty_state_percent": {"Fe 3d": 67, "Th 6d": 9, "Th 5f": 7, "the rest": 17}}, "ground_state": {"method": "r²SCAN", "program": "our DFT code", "energy_above_hull_meV_per_atom": 0, "magnetic_order": "antiferromagnetic"}, "notes_on_the_results": {"notes": ["The remaining notes are on the crystal's structure and ground state.", "In its magnetic order, a distortion strains the crystal by up to 0.8%, which is averaged out in the structure that is given."]}, "run_times": {"this_property": ["Our DFT code, r²SCAN single point with density of states (16 atoms, 6×6×6 k-mesh, 10×10×10 k-mesh for the density of states, spin-polarised): 95 s on 16 vCPUs (AMD EPYC)."]}}